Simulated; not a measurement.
{"formula": "Ba2Ni3O8", "space_group": "C2/m", "property": "electric field gradients and quadrupole couplings", "method": {"name": "r²SCAN+U (U = 2.4 eV on Ni)", "program": "our DFT code", "known_error": "In our tests on 74 crystals, none a known magnet or with a U, 83 quadrupole couplings lay typically 10% from the measured ones, but small ones can be far off, and in four salts with nearly degenerate d orbitals Fe's Mössbauer splittings were mostly 1.6 to 3 times too large."}, "notes": ["The gradients are for atoms at rest. Vzz is the tensor's principal value of largest size. A coupling is the size of eQVzz/h, for the isotope's tabulated quadrupole moment Q (Stone, IAEA, INDC(NDS)-0833, 2021). A site's number counts its element's sites in the structure's order.", "The remaining notes are on the crystal's structure and ground state.", "In a compound of low-spin Fe, Co or Ni without moments, the gap in r²SCAN+U can be too wide as well as too narrow."], "caution": "Some of these results are doubtful; see the notes after them.", "values": {"sites": {"Ba": {"Vzz_1e21_V_per_m2": -31.6, "asymmetry": 0.25, "isotope": "137Ba", "quadrupole_coupling_size_MHz": 180, "highest_NQR_line_MHz": 91.0}, "Ni1": {"Vzz_1e21_V_per_m2": 7.15, "asymmetry": 0.09, "isotope": "61Ni", "quadrupole_coupling_size_MHz": 28.0, "highest_NQR_line_MHz": 14.0}, "Ni2": {"Vzz_1e21_V_per_m2": -5.99, "asymmetry": 0.18, "isotope": "61Ni", "quadrupole_coupling_size_MHz": 23.5, "highest_NQR_line_MHz": 11.8}, "O1": {"Vzz_1e21_V_per_m2": -4.81, "asymmetry": 0.23, "Vzz_axis": "at 63° to its shortest bond (to Ni)", "isotope": "17O", "quadrupole_coupling_size_MHz": 2.98, "highest_NQR_line_MHz": 0.884}, "O2": {"Vzz_1e21_V_per_m2": -16.2, "asymmetry": 0.28, "Vzz_axis": "at 86° to its shortest bond (to Ni)", "isotope": "17O", "quadrupole_coupling_size_MHz": 10.0, "highest_NQR_line_MHz": 2.97}, "O3": {"Vzz_1e21_V_per_m2": -14.0, "asymmetry": 0.4, "Vzz_axis": "at 85° to its shortest bond (to Ni)", "isotope": "17O", "quadrupole_coupling_size_MHz": 8.65, "highest_NQR_line_MHz": 2.52}}}, "structure": {"cell": {"a": 12.28, "b": 5.832, "c": 5.016, "beta": 108.85}, "sites": [["Ba", "4i", 0.2802, 0, 0.8191], ["Ni", "2a", 0, 0, 0], ["Ni", "4h", 0, 0.2501, 0.5], ["O", "4i", 0.0833, 0, 0.3925], ["O", "4i", 0.4099, 0, 0.5285], ["O", "8j", 0.0841, 0.2208, 0.8802]], "relaxed_in": "r²SCAN+U (U = 2.4 eV on Ni)", "starting_structure": "a guess, made by putting other elements into a known structure and scaling its cell"}, "ground_state": {"method": "r²SCAN+U", "program": "our DFT code", "energy_above_hull_meV_per_atom": 184, "magnetic_order": "none"}, "notes_on_the_results": {"notes": ["By Löwdin's projections, O1's p orbital along the axis of Vzz holds 1.69 electrons, and the two across it 1.60 each on average; O2's p orbital along the axis of Vzz holds 1.87 electrons, and the two across it 1.49 each on average; O3's p orbital along the axis of Vzz holds 1.85 electrons, and the two across it 1.53 each on average. These counts move charge from anions to cations, so they compare only between sites with like neighbours, and to about 0.03 electron. In our tests such counts followed large changes of a gradient, but not always those of about 10%.", "The gradient at Ni1 and Ni2 is less sure than the known error says. In our repeats of gradients over 0.3 × 10²¹ V/m² that passed our other checks, our DFT code's and VASP's sizes differed by over a quarter at 17 of 48 sites of Ni and 12 of 44 of Ir, against 4% of all others."]}, "run_times": {"this_property": ["Our DFT code, r²SCAN+U single point with electric field gradients (13 atoms, 240 k-points): 27 s on 4 vCPUs (AMD EPYC).", "Our DFT code, r²SCAN+U single point (13 atoms, 240 k-points): 43 s on 4 vCPUs (AMD EPYC).", "Together these used 4.7 vCPU-minutes."]}}